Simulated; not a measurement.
{"formula": "TaBr2Cl2", "space_group": "Immm", "property": "refractive index and optical absorption", "method": {"name": "r²SCAN+rVV10 by independent particles, moved to HSE06's gap, without excitons, local fields, phonons or spin–orbit coupling", "program": "dft", "known_error": "In our tests on 54 crystals with direct gaps over 1.2 eV, it missed the refractive index measured below the gap by 3% on average, while Abbe numbers were about a quarter too high, and absorption near the edge was often only half the measured."}, "notes": ["Local fields would lower the index and the absorption most for light polarised perpendicular to its chains.", "The onsets share the error of HSE06's gap. We have no test on such crystals, and in our tests on other compounds of early transition metals HSE06 was usually wider than the measured gap, mostly an edge of absorption, by 0.4 to 1.0 eV.", "The remaining notes are on the crystal's structure and ground state.", "The gap of a halide in r²SCAN+rVV10 is typically 25 to 35% too narrow, by our tests."], "caution": "Some of these results are doubtful; see the notes after them.", "structure": {"cell": {"a": 7.018, "b": 8.089, "c": 9.356}, "sites": [["Ta", "4e", 0.2145, 0, 0], ["Br", "4i", 0, 0, 0.2214], ["Br", "4j", 0.5, 0, 0.1905], ["Cl", "8n", 0.2404, 0.2844, 0]], "relaxed_in": "r²SCAN+rVV10", "starting_structure": "a calculated one from the Alexandria database"}, "values": {"refractive_index_at_long_wavelengths": 2.22, "electronic_permittivity": 4.93, "refractive_index_at_589_nm": 2.37, "refractive_index_at_589_nm_by_polarisation": {"along a": 2.55, "along b": 2.38, "along c": 2.17}, "birefringence_at_long_wavelengths": 0.27, "birefringence_at_589_nm": 0.382, "abbe_number": null, "onset_of_direct_absorption_at_1_per_μm_eV": 2.78, "onset_above_band_gap_eV": 0.66, "onset_of_direct_absorption_at_10_per_μm_eV": 3.7, "direct_absorption_at_589_nm_per_μm": 0, "efficiency_of_an_ideal_solar_cell_0.5_μm_thick_by_direct_absorption_percent": 7.8}, "ground_state": {"method": "r²SCAN+rVV10", "program": "dft", "energy_above_hull_meV_per_atom": 0, "magnetic_order": "none"}, "notes_on_the_results": {"notes": ["Every transition is moved up by 0.71 eV, which makes the least direct gap 2.15 eV, as in HSE06. The band gap in HSE06 is 2.13 eV, and without phonons nothing is absorbed between the two.", "The transition across r²SCAN+rVV10's least direct gap, at Γ, is weak: its Kane energy 2|p|²/m is 0.02 eV, as a mean over polarisations (0.00 along a, 0.06 along b and 0.00 along c). The first transition at that point whose mean Kane energy is 1 eV or more lies 1.89 eV higher.", "Direct absorption that is under 1 per μm, but can still matter in a thick piece, begins at the least direct gap of 2.15 eV.", "Some polarisation reaches 1 per μm at 2.17 eV, but from 2.31 to 2.70 eV none does, and only at 2.93 eV do they all. By axis, it is first reached at 2.70 eV along a, 2.17 eV along b and 2.83 eV along c. In between, the strongest absorption falls back to 0.04 per μm, at 2.58 eV.", "Up to 9 eV, the mean ε₂, smoothed by 0.1 eV, has peaks of 0.37 at 3.0 eV, 8.0 at 3.9 eV, 6.0 at 4.8 eV and 6.1 at 7.6 eV.", "The mean index rises by 0.1221 from 656 to 486 nm, for an Abbe number of 11.3, which doesn't count, since the crystal absorbs at or near those wavelengths.", "Sunlight (AM1.5G) offers 12.0 mA/cm² above the band gap of 2.13 eV, of which a film 500 nm thick on a mirror, with no reflection at its front, absorbs 4.7. With only the radiative loss of a perfect absorber with that gap, a film's efficiency would be 7.8%.", "A weaker band lies below the main absorption, and the onset at 1 per μm may be either's."]}, "run_times": {"this_property": ["HSE06 single point with band energies (10 atoms, 4×4×4 k-mesh, bands at 1 k-point): 9 s on 16 vCPUs (AMD EPYC).", "r²SCAN+rVV10 single point with independent-particle optics (10 atoms, 4×4×4 k-mesh, 100 bands, k·p interpolation between the k-points): 94 s on 4 vCPUs (Intel Xeon).", "r²SCAN+rVV10 single point with independent-particle optics (10 atoms, 4×4×4 k-mesh, 1 k-point for the optics, 26 empty bands): 12 s on 4 vCPUs (AMD EPYC).", "Together these used 9.5 vCPU-minutes."]}}